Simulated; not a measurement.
{"formula": "Sr3Pd2Sn4", "space_group": "C2/m", "property": "surface energy and work function", "of": {"face": "(0 0 1)", "terminations": ["Sn, with Sr at 0.84 Å beneath it as cut", "Pd, with Sn at 0.71 Å beneath it as cut"]}, "method": {"name": "r²SCAN on a slab", "program": "dft", "known_error": "In our r²SCAN tests, work functions were 0.2 eV too low on average and up to 0.7 (37 faces of 16 crystals), and five elements' mean surface energies within 21% of measurement; compounds' are untested."}, "notes": ["The surface stress is rough: in our test on one face of a metal, it went from 0.8 to 1.9 N/m with the mesh and the thickness.", "The slab's two sides differ, so its energy and stress are their means, and any pair of numbers is in the order of the terminations.", "The slab is bare and stoichiometric. A learned potential (PET-OMat) chose its cut and starting positions, from which r²SCAN relaxed it, with its middle held. A reconstruction may have been missed, and no other thickness was tried.", "The values leave out spin–orbit coupling."], "values": {"mean_surface_energy_J_per_m2": 0.63, "work_function_eV": [2.9, 3.86], "mean_tensile_surface_stress_averaged_over_directions_N_per_m": 0.5, "outer_atoms_move_out_from_slab_middle_A": [{"Sn": -0.75}, {"Pd": -0.23}]}, "structure": {"cell": {"a": 11.629, "b": 4.819, "c": 9.379, "beta": 111.91}, "sites": [["Sr", "2a", 0, 0, 0], ["Sr", "4i", 0.3217, 0, 0.3696], ["Pd", "4i", 0.4043, 0, 0.7315], ["Sn", "4i", 0.0216, 0, 0.35], ["Sn", "4i", 0.2598, 0, 0.9031]], "relaxed_in": "r²SCAN", "starting_structure": "a calculated one from the Alexandria database", "slab": {"atoms": 18, "thickness_A": 17.4, "surface_cell": {"a": 4.82, "b": 6.29, "gamma": 112.5}}}, "ground_state": {"method": "r²SCAN", "program": "dft", "energy_above_hull_meV_per_atom": 37, "magnetic_order": "none"}, "notes_on_the_results": {"notes": ["Relaxing forms new Pd–Sn bonds of 2.88 Å in place of severed ones.", "The cut breaks 10.7 Sr–Sn (3.20 to 3.38 Å), 7.1 Sr–Pd (3.36 Å), 3.6 Pd–Sn (2.73 Å), 3.6 Sn–Sn (3.25 Å) and 3.6 Sr–Sr (4.04 Å) bonds per nm², for the two new faces together.", "Another cut of this face gives 0.62 J/m²."]}, "run_times": {"this_property": ["The learned potential PET-OMat, first guess at the structure, which DFT may not use (9 atoms): 12 s on 4 vCPUs (Intel Xeon).", "The learned potential PET-OMat, screening and relaxations of candidate slabs, 3 runs (at most 112 atoms): from 47 s (1 face) to 5.4 min (15 faces) on 16 vCPUs (AMD EPYC), summing to 7.7 min.", "r²SCAN relaxation in a fixed cell, 5 runs (cell with vacuum): from 26 s (18 atoms, 64 k-points, 5 steps) to 90 s (54 atoms, 16 k-points, 7 steps) on 16 vCPUs, summing to 5.0 min.", "r²SCAN single point, 9 runs: from 24 s (18 atoms, 144 k-points, cell with vacuum) to 3.2 min (54 atoms, 36 k-points, cell with vacuum) on 16 vCPUs, summing to 10 min.", "Together these used 6.1 vCPU-hours.", "These runs were for 5 cuts of its faces together."]}}